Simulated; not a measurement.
{"step": "Mo(CH2CHCH2)Cp(CO)2* → Mo(CH2CHCH2)(CO)2* + (Cp)*", "covered_by": "H*, 8 in the cell, or 4.6 a nm²", "abbreviations": {"Cp": "cyclopentadienyl, C5H5"}, "face": "Mo(110)", "about": "Part of a network of reactions for the thermal atomic layer deposition of Mo on itself. The slab was cut from the crystal at rev-vdW-DF2's lattice (a = 3.149 Å), and is 6.7 Å thick, with its lowest 50% of atoms held. In rev-vdW-DF2's tests of this slab with Cl, CO and an adatom, a finer k-mesh than the energies' moved an energy of adsorption by up to 0.03 eV (1.5%), a wider cell (where the site was the same) by 0.02 eV (0.8%), and more held layers by 0.02 eV (0.9%), where the percentages are of those energies' mean size. ", "method": "Plane-wave PAW DFT in our DFT code. rev-vdW-DF2 made the structures and vibrations, from starts that learned potentials proposed, and r²SCAN+rVV10, optB88-vdW and RPBE are single points on those structures. optB88-vdW is close kin to rev-vdW-DF2, so their agreement shows little. RPBE has no dispersion, so it binds large fragments too weakly, to the slab and to each other. A star marks what is adsorbed. Energies are electronic, with no zero-point energy unless they say so. PET-MAD ran with D3 dispersion. The slab is Mo100, with its lowest 50 atoms held, in a cell of 1.75 nm² by 25 Å, with a dipole correction. Its k-mesh is 2×2 shifted for structures and 3×3 for energies, which are extrapolated from a Gaussian smearing of 0.2 eV. Each energy had a search for lower electronic states. rev-vdW-DF2's also tested for a magnet, and the other methods have spin only where it found one. In a bond or a structure the slab's atoms are marked (s) and the layer's (l), and z is from the slab's highest atom under the layer alone. Atoms count as bonded within 1.22 times the sum of their covalent radii plus 0.1 Å, and hollows of different stacking aren't told apart. Wavenumbers are with the slab held still, so by the reduced mass the stretch of a bond to one of its atoms is too low, by up to about half where that atom is much the lighter. The layer is held still too, so the stretch of a heavy atom's bond to one of its light atoms can be several times too low. The layer's copies are spectators, and whatever the equation names is added to them. Every structure has that same count, which stay whole on the slab but are arranged anew, and its energy is taken against the layer alone, as its own search arranged it, which needn't be the lowest way. What is added can squeeze the spectators into the rest of a small cell, which can cost more than on a wide face at this coverage. Only a metal atom that is added, bare or in a complex, may bond to spectators, and not if one of its ligands is their like. Any other bond to one counts as another species, and so as another step. Whether such a layer would form, or last at a process's temperature, isn't tested here. Each reactant and product is at its lowest found, in a cell of its own with the whole layer. But Mo(CH2CHCH2)Cp(CO)2* was sought by landing the free molecule, so a lower form may lie behind a barrier. A path may pass through such a form, and the values still count from the given one.", "the_layer_alone_in_rev-vdW-DF2": {"copies_by_their_bonds": {"H to 3 Mo": 8}}, "search": "The learned potential PET-MAD began 32 scans, tried tops in 80 further arrangements of the spectators, and refined the lowest. DFT tried 2 of its lowest paths, and a lower one may exist. Moves between sites, of the spectators too, are taken to be faster than the step.", "known_errors": ["Against 15 barriers of small molecules on Ru, Rh, Ir and NiAl, derived from measurements (three are those of functionals that match molecular beams, one of them RPBE), the mean absolute error was 0.41 eV (46% of the mean size) in rev-vdW-DF2, 0.50 (55%) in r²SCAN+rVV10, 0.35 (39%) in optB88-vdW and 0.16 (18%) in RPBE. On average rev-vdW-DF2 put the 7 from the gas 0.56 eV (77%) too low, the 5 splittings on the surface 0.29 eV (31%) too low and the 3 recombinations 0.28 eV (22%) too high. In rev-vdW-DF2, 29 differences between them of over 0.2 eV (0.87 on average) were 58% off, and 86% had the right sign. So rev-vdW-DF2 missed our pass mark (0.2 eV and 25%, with differences under 50% off and 85% right in sign). RPBE met it. Trends between faces are barely tested. No measured case had a halogen, a precursor or a large ligand, or was on Mo or a silicide.", "In all 26 whole reactions that were checked against tabulated enthalpies (of metal halides, carbonyls and RuO₄), all four methods put the way from the gaseous precursor to the film too far uphill, by a mean 1.6 to 1.9 eV a molecule (47% to 57% of the mean size). Their spread doesn't show this error, and how it's shared among the steps is unknown.", "That check is of clean faces. Among spectators only two values were checked, water's binding among O on Ru and CO's barrier to burning among O on Rh (with 0.44 of a layer, against the measured 0.5), and the mean absolute error was 0.18 eV (20% of the mean size) in rev-vdW-DF2, 0.33 (37%) in r²SCAN+rVV10, 0.18 (21%) in optB88-vdW and 0.27 (30%) in RPBE. These are too few for a pass.", "A lower arrangement may exist. A fragment that is no step's reactant has seldom had such a start.", "Of 161 random states and tops on covered faces, a search twice as long from another seed found one lower by over 0.1 eV for 29 (18%), by 1.12 eV at most, and only a higher one for 25. It found one for 1 of the 2 that had none.", "In 14 random cases with no spin in the narrower cells, VASP's r²SCAN+rVV10 gave the saddles' heights over their two ends within 0.008 eV of this program's on average (1.0% of their mean size), and 0.04 eV at worst."], "outcome": "The top is a saddle that was converged on DFT's forces, with a negative curvature along its mode. DFT relaxations from its two sides gave the structures before and after it. Those could stop at 0.05 eV/Å, so either may be a shelf and no true minimum.", "top_above_the_reactants_eV": {"covered": {"r²SCAN+rVV10": 2.01, "optB88-vdW": 1.86, "RPBE": 2.15}, "clean": {"rev-vdW-DF2": 1.44, "r²SCAN+rVV10": 1.61, "optB88-vdW": 1.37, "RPBE": 1.63}}, "top_above_the_free_molecule_eV": {"covered": {"r²SCAN+rVV10": -3.73, "optB88-vdW": -2.91, "RPBE": -0.07, "signs": "agree"}, "clean": {"rev-vdW-DF2": -3.73, "r²SCAN+rVV10": -4.14, "optB88-vdW": -3.48, "RPBE": -0.7}}, "rise_of_the_top_from_the_clean_face_eV": {"r²SCAN+rVV10": 0.41, "optB88-vdW": 0.57, "RPBE": 0.62, "signs": "agree"}, "entrance": "PET-MAD pressed the molecule through the layer onto the slab and lifted it off in several ways, and DFT relaxed only the highest point of the lowest one or two, with the height of its centre held and springs that keep its bonds from stretching far, which can raise it. A point whose layer then moved by over 0.8 Å is passed over, so the easiest way in may be lower. It lay 3.1 Å from the slab, and at -0.46 eV against the free molecule in rev-vdW-DF2. So no clear barrier over the gas was seen, but the potential may hide one further in.", "rates": {"about": "By transition-state theory, at kT/h over the highest in free energy of the top and the two sides, with no tunnelling, diffusion or count of equivalent paths. Where two fragments meet, a constant is per site, and is to be multiplied by both coverages. The adsorbate's atoms vibrate harmonically on a rigid slab, with imaginary modes and those under 50 cm⁻¹ raised to that, which understates the entropy of what is loosely bound. They leave out the layer's own vibrations and the entropy of its arrangements. The products apart have no energy here, so no rise to them is counted.", "°C": [200, 300, 400], "forward": {"rev-vdW-DF2_zero_point_change_to_the_top_eV": -0.11, "rev-vdW-DF2_prefactor_over_the_top_at_300_°C_per_s": "6.2e+12", "log10_rate_constant_per_s": {"rev-vdW-DF2": [-6.4, -3.0, -0.6], "r²SCAN+rVV10": [-7.6, -4.0, -1.4], "optB88-vdW": [-5.9, -2.6, -0.2], "RPBE": [-9.0, -5.2, -2.4], "range": [3.1, 2.6, 2.2], "range_without_RPBE": [1.7, 1.4, 1.2]}}, "from_the_gas": {"about": "Of an ideal gas that is trapped at every collision, and then either leaves or takes this step, on 15 sites a nm². It assumes a free way to where the path begins, which may be a ready hole in the layer, so the real chance may be orders of magnitude lower.", "collisions_per_site_and_s_at_10_Pa": [5000.0, 4600.0, 4200.0], "log10_chance_per_collision_if_the_way_in_is_free": {"rev-vdW-DF2": [0.0, 0.0, 0.0], "r²SCAN+rVV10": [0.0, 0.0, 0.0], "optB88-vdW": [0.0, 0.0, 0.0], "RPBE": [-4.3, -4.8, -5.1], "range": [4.3, 4.8, 5.1], "range_without_RPBE": [0.0, 0.0, 0.0]}}}, "in_rev-vdW-DF2": {"apart": {"Mo(CH2CHCH2)Cp(CO)2*": "Mo to 4 Mo; C to 3 Mo (×3); H to 1 Mo; C to 1 Mo; C to 2 Mo; O to 2 Mo (×2)"}, "along_the_path": {"before": {"eV_against_the_top_on_the_structures_mesh": -1.89, "parting_Mo1–C12_Å": 2.37, "bonded": "Mo to 4 Mo; C to 3 Mo (×3); H to 1 Mo; C to 1 Mo; C to 2 Mo; O to 2 Mo (×2)"}, "top": {"eV_against_the_top_on_the_structures_mesh": 0.0, "parting_Mo1–C12_Å": 2.42, "bonded": "Mo to 4 Mo; C to 3 Mo (×3); C to 1 Mo; C to 2 Mo; O to 2 Mo (×2)"}, "after": {"eV_against_the_top_on_the_structures_mesh": -1.39, "parting_Mo1–C12_Å": 4.23, "bonded": "Mo to 4 Mo; C to 3 Mo (×3); H to 1 Mo; C to 1 Mo (×3); C to 2 Mo (×4); O to 2 Mo (×2)"}}, "at_the_top": {"bonds_to_the_slab_Å": {"Mo1–Mo(s)": [2.44, 2.94, 3.06, 3.15], "C2–Mo(s)": [2.35, 2.35, 2.51], "C5–Mo(s)": [2.17], "C7–Mo(s)": [2.37, 2.41], "C20–Mo(s)": [2.08, 2.3, 2.3], "O21–Mo(s)": [2.1, 2.33], "C22–Mo(s)": [2.05, 2.35, 2.37], "O23–Mo(s)": [2.13, 2.29]}, "own_bonds_Å": {"C2–H3": 1.14, "Mo1–C5": 2.53, "C2–C5": 1.5, "C5–C7": 1.47, "Mo1–C10": 2.67, "Mo1–C12": 2.42, "C10–C12": 1.44, "C12–C14": 1.45, "C14–C16": 1.42, "C10–C18": 1.42, "C16–C18": 1.42, "Mo1–C20": 2.13, "C20–O21": 1.38, "Mo1–C22": 2.08, "C22–O23": 1.37}, "bader_charge_e": -3.06, "bader_charges_e": {"Mo1": 0.95, "C2": -0.42, "C5": -0.3, "C7": -0.34, "C10": -0.12, "C12": -0.17, "C14": -0.09, "C16": -0.13, "C18": -0.01, "C20": -0.29, "O21": -1.04, "C22": -0.25, "O23": -1.07}, "work_function_eV": {"the_layer_alone": 4.85, "with_it": 4.34}, "wavenumbers_cm-1": "61i 57 82 107 120 142 163 168 185 192 219 238 269 282 309 321 325 344 351 369 417 427 454 511 520 555 582 592 625 648 697 707 730 751 771 803 814 852 900 944 965 967 987 989 1018 1020 1032 1041 1062 1087 1121 1202 1231 1287 1289 1314 1354 1394 1403 2515 2644 2703 2798 2984 3045 3062 3088 3121 3147", "to_the_nearest_spectators_Å": ["O21–H(l) 2.64", "O21–H(l) 3.19", "O23–H(l) 3.20"], "structure_Å": "Mo1 0.00 0.00 2.07; C2 -1.53 -3.40 1.77; H3 -2.49 -3.93 2.06; H4 -0.69 -3.99 2.20; C5 -1.56 -1.98 2.27; H6 -1.01 -1.76 3.22; C7 -2.85 -1.33 1.99; H8 -3.74 -1.99 2.19; H9 -2.99 -0.35 2.45; C10 0.38 1.88 3.92; H11 -0.41 1.52 4.58; C12 1.55 1.14 3.54; H13 1.92 0.25 4.05; C14 2.45 2.10 2.92; H15 3.51 1.92 2.76; C16 1.82 3.36 2.92; H17 2.30 4.31 2.67; C18 0.55 3.23 3.53; H19 -0.17 4.03 3.68; C20 -0.97 1.76 1.37; O21 -1.41 3.02 1.71; C22 1.92 -0.39 1.37; O23 3.24 -0.31 1.71; Mo(s) -1.37 -1.72 0.13; Mo(s) -2.15 0.83 -0.07; Mo(s) 1.35 -1.72 -0.08; Mo(s) 0.63 0.97 -0.07; Mo(s) -3.09 -4.22 -0.02; Mo(s) -0.36 -4.27 -0.07; Mo(s) -4.06 -1.61 -0.03; Mo(s) -0.32 3.46 -0.03; Mo(s) -3.04 3.48 0.11; Mo(s) 3.27 0.97 0.01; Mo(s) 4.15 -1.61 0.07; H(l) -2.70 5.24 1.10; H(l) -4.51 2.54 1.14; H(l) 5.46 -2.55 1.15"}}, "notes": ["On the clean face, the reactants are still whole on both sides of the saddle, so it only changes how they're bound. "], "doubts": ["Some of these results are doubtful; see the notes after them."], "notes_on_the_results": {"doubts": ["Mo(CH2CHCH2)Cp(CO)2* is 0.22 eV higher in rev-vdW-DF2 in the lowest pose found with no bond past the usual limit.", "In rev-vdW-DF2 2 of 4 starts of Mo(CH2CHCH2)Cp(CO)2* didn't stay as they were. The lowest of those became MoCp(CO)2* + CH2CHCH2*, 0.06 eV above the given state, which may be short-lived.", "On PET-MAD 19 of 112 starts of Mo(CH2CHCH2)Cp(CO)2* on the clean face broke up, so it may split as it lands. Its state is only the lowest that stayed whole."]}, "run_times": ["a search for a fragment's layers with the learned potential PET-MAD (142 atoms): 2,122 s on 16 vCPUs (AMD EPYC).", "anneals by molecular dynamics, and relaxations with a learned potential, and not DFT (108 atoms): 107 s on one shared H100.", "relaxations with a learned potential, and not DFT (108 atoms): 2 s on one shared H100.", "rev-vdW-DF2 relaxation of a slab in our DFT code, 4 runs (108 atoms): 71 to 119 s each on 16 vCPUs (AMD EPYC).", "rev-vdW-DF2 single point on a slab in our DFT code, with a search for lower electronic states, 3 runs (108 to 131 atoms): 48 to 1,625 s each on 16 vCPUs (AMD EPYC, Intel Xeon).", "a search for a fragment's poses with the learned potential PET-MAD (123 atoms): 1,533 s on 16 vCPUs (AMD EPYC).", "a search for a step's saddles with the learned potential PET-MAD, 2 runs (123 to 131 atoms): 3,221 to 3,701 s each on 16 vCPUs (AMD EPYC, Intel Xeon).", "a search for a fragment's poses among spectators with the learned potential PET-MAD (131 atoms): 1,037 s on 16 vCPUs (Intel Xeon).", "rev-vdW-DF2 search for a saddle and its ends in our DFT code, with the learned potential PET-MAD choosing the steps (131 atoms): 2,907 s on 16 vCPUs (AMD EPYC).", "a run of our DFT code that needed more memory (108 atoms): 444 s on 16 vCPUs (AMD EPYC).", "rev-vdW-DF2 single point on a slab in our DFT code, with a search for lower electronic states (108 atoms): 205 s on 32 vCPUs (AMD EPYC).", "r²SCAN+rVV10 single point on a slab in our DFT code, with a search for lower electronic states, 2 runs (108 to 131 atoms): 216 to 487 s each on 16 vCPUs (AMD EPYC, Intel Xeon).", "optB88-vdW single point on a slab in our DFT code, with a search for lower electronic states, 2 runs (108 to 131 atoms): 85 to 149 s each on 16 vCPUs (AMD EPYC, Intel Xeon).", "RPBE single point on a slab in our DFT code, with a search for lower electronic states, 2 runs (108 to 131 atoms): 67 to 126 s each on 16 vCPUs (AMD EPYC, Intel Xeon).", "rev-vdW-DF2 force constants of an adsorbate by finite differences in our DFT code, 4 runs (131 atoms): 1,708 to 2,722 s each on 16 vCPUs (AMD EPYC, Intel Xeon)."]}